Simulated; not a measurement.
{"formula": "Cu2ZnSnSe4", "space_group": "I-4", "property": "point defect", "of": {"defect": "Cu on Zn's site"}, "method": {"name": "HSE06 supercell at one k-point, with the atoms relaxed from where r²SCAN left them after a search in PBEsol, and corrected for its size, with r²SCAN's changes of energy in a larger supercell of 96 atoms", "program": "VASP 6.6.1, with our DFT code for the band gap and the permittivities, and pydefect 0.10.1 for the correction", "known_error": "This sort of defect wasn't checked systematically, but donors' levels deeper than 0.1 eV were 0.3 eV from measured ones on average, and anion vacancies' 0.5 eV; those tests had no larger supercell, no relaxation in the hybrid and no host whose gap r²SCAN closes."}, "notes": ["Charges from +1 to −3 were calculated, in a supercell of 48 atoms whose images lie 10.7 Å apart. There, at one mean-value k-point, away from Γ, VASP relaxed 15 defect structures with PBEsol, and then, with r²SCAN, the best at each charge that the defect held. A relaxation stops, often at its first step in the second functional, once it is predicted to gain under 4 meV more in the first or 8 meV in the second, and that gain is counted. One that runs out of steps may have up to 50 meV left. The size correction (after Kumagai and Oba) uses a static permittivity of 13.8 to 13.9 by axis, from our DFT code's perturbation theory with r²SCAN. That functional gives this crystal a direct gap of only 0.07 eV, so the permittivity is a rough one, from a coarse k-mesh that avoids the points of high symmetry.", "Where Cu has a partly filled d or f shell, its levels are less sure, since its starting structures and spins are r²SCAN's, and a hybrid too can misplace such a shell.", "Only the nearest neighbours are listed, so longer bonds may be left out.", "The values leave out spin–orbit coupling.", "The remaining notes are on the crystal's structure and ground state.", "r²SCAN puts Cu's and Ag's filled d levels too high, so such a compound's gap is typically 0.6 to 1.1 eV too narrow, and can close."], "caution": "Some of these results are doubtful; see the notes after them.", "values": {"host_band_gap_eV": 0.99, "stable_charges": [0, -1], "transition_levels": [{"charges": "0/-1", "above_valence_band_eV": null, "below_conduction_band_eV": null}]}, "structure": {"cell": {"a": 5.699, "c": 11.383}, "sites": [["Cu", "2a", 0, 0, 0], ["Cu", "2c", 0, 0.5, 0.25], ["Zn", "2b", 0, 0, 0.5], ["Sn", "2d", 0, 0.5, 0.75], ["Se", "8g", 0.2332, 0.2591, 0.1201]], "relaxed_in": "r²SCAN", "starting_structure": "a calculated one from the Materials Project"}, "ground_state": {"method": "r²SCAN", "program": "our DFT code", "energy_above_hull_meV_per_atom": 6, "magnetic_order": "none"}, "notes_on_the_results": {"notes": ["VASP then relaxed the perfect cell and three of the defect's structures in HSE06, on the same lattice. The perfect cell's atoms moved by up to 0.03 Å, which gained 0.13 eV, and the defect's structures were given the same moves beforehand. The valence-band top is the perfect cell's highest level, moved by r²SCAN's step from its k-point to the true top. The gap of 0.99 eV is HSE06's by our DFT code on r²SCAN's structure, plus the 0.21 eV by which relaxing widened it at the cell's k-point.", "A carrier is widely spread in the hybrid. In so small a cell its exchange with itself and the size correction then make its level too deep, so that isn't settled. In our tests such acceptors came out 0.15 to 0.35 eV deeper than measured.", "With r²SCAN, VASP also relaxed the states that are stable or nearly so in a larger supercell, of 96 atoms whose images lie 13.4 Å apart, and corrected them likewise. That changed their energies by +0.19 eV at +1, +0.11 eV at 0 and −0.01 eV at −1. HSE06 wasn't run in that cell, and its energies at those charges are given the same changes.", "As the Fermi level rises through the gap, the defect's charge goes from 0 to −1. (0/−1) isn't settled, and came out 0.19 eV above the valence-band top and 0.80 eV below the conduction-band bottom. No positive state was found to be stable in the gap (though the crossing (+1/0) lies only 0.09 eV inside the valence band).", "Counting from the valence-band top, the study from r²SCAN's energies, in HSE06's gap of 0.78 eV on r²SCAN's structure, has (0/−1) shallow, about 0.027 eV from the valence-band top by a hydrogen-like model.", "At a charge of −1, it has 4 Se at 2.42 Å, where Zn had 4 Se at 2.46 Å. At a charge of 0, with one unpaired electron and 42% of the atoms' spin on three Cu and two Se, it has 4 Se at 2.42 Å, where Zn had 4 Se at 2.46 Å.", "The defect's own relaxation in HSE06 gained 0.02 eV at +1, 0.02 eV at 0 and 0.02 eV at −1. At a charge of 0 a carrier has a wide orbital, which in so small a cell gains up to 0.12 eV too much by exchange with itself, so it may be bound that much less.", "The following capture's numbers are only for information, and aren't settled, since its level isn't. At a charge of 0 the defect can capture an electron from the conduction-band bottom, which frees 0.80 eV. The atoms then move, by 0.8 amu^½ Å in mass-weighted distance, and give 0.06 eV to phonons, so the emission peaks at 0.75 eV. Of that relaxation, 0.03 eV is the correction for the cell's size, mostly for the ions' polarisation beyond it. The motion and its forces are only those within the cell. They relax too little within the cell for the phonons' energy to be told from noise, but by a classical estimate the band is 0.13 eV wide at half its height at 300 K. As it came, that energy is 23 meV, for a Huang–Rhys factor of 2.4, which is only for information. The two states' parabolas cross 2.5 eV up, which is the classical barrier to capture without light. Any error in HSE06's gap passes into these energies."]}, "run_times": {"this_property": ["Our DFT code, r²SCAN single point (8 atoms, 4×4×4 k-mesh): 9 s on 4 vCPUs (AMD EPYC).", "Our DFT code, HSE06 single point with band energies, 2 runs (8 atoms, 75 k-points): 54 s (bands at 1 k-point) and 71 s (bands at 3 k-points) on 16 vCPUs (AMD EPYC).", "Our DFT code, HSE06 single point (8 atoms, 75 k-points): 39 s on 16 vCPUs (AMD EPYC).", "Our DFT code, r²SCAN single point with band energies (8 atoms, 5×5×5 k-mesh, bands at 4 k-points): 10 s on 4 vCPUs (AMD EPYC).", "Our DFT code, r²SCAN DFPT permittivity and Born charges with their ground state (8 atoms, 4×4×4 k-mesh): 3.3 min on 16 vCPUs (AMD EPYC).", "Our DFT code, r²SCAN DFPT Γ-point phonons with their ground state (8 atoms, 4×4×4 k-mesh): 13 min on 16 vCPUs (AMD EPYC).", "pydefect, finite-size charge corrections, 21 runs: 2 to 4 s each on 4 vCPUs, summing to 50 s.", "Its runs, timed or not, include those on the perfect crystal, and the semilocal search for the defect's structures."]}}